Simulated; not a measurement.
{"formula": "Rb2GaWF6", "space_group": "Fm-3m", "property": "magnetic ground state among collinear orders", "method": {"name": "r²SCAN+U (U = 3 eV on W)", "program": "dft", "known_error": "On oxides and halides with a U in our tests, it told rightly whether a magnet has a net moment or is an antiferromagnet in 158 of 184, missed measured ordered moments by 0.3 μB on average, and gave an order to 10 of 11 that really have none. Its competing phases and elements may have used any of our builds. Put on one zero, their energies agreed within 0.13 meV per atom in nine of ten, but about one magnetic run in fifty ended in another state."}, "notes": ["The moments are spins alone, and a site's is that within a sphere whose radius is about 0.4 of its atom's shortest bond. That holds only a third to three quarters of a 4d or 5d ion's spin.", "The values with spin–orbit coupling rest on a further run, with no atom moved and the spins started along c. All the others leave it out.", "The gap in r²SCAN+U may be too narrow, but a U on Mo or W can also open a gap in a crystal that is really a metal.", "The magnetic orders were compared without spin–orbit coupling, which is strong on W, and can change which is lowest."], "caution": "Some of these results are doubtful; see the notes after them.", "values": {"magnetic_order": "antiferromagnetic", "kind_of_order_is_decided_in_this_method": false, "net_moment_μB_per_formula_unit": 0.0, "site_moments_μB": {"W": [1.5, -1.5], "F": [0.04, -0.04]}, "with_spin_orbit": {"sizes_of_spin_moments_μB": {"W": 1.48}}, "without_it_on_the_same_k_points": {"sizes_of_spin_moments_μB": {"W": 1.5}}, "list_of_orders": [{"order": "the ground state's order (spins opposed in half of the W–W pairs at 6.39 Å)", "energy_meV_per_magnetic_atom": -0.3}, {"order": "parallel spins", "energy_meV_per_magnetic_atom": 0}, {"order": "spins opposed in 2/3 of the W–W pairs at 6.39 Å", "energy_meV_per_magnetic_atom": 0.1}, {"order": "no moments", "energy_meV_per_magnetic_atom": 3886}]}, "structure": {"cell": {"a": 9.032}, "sites": [["Rb", "8c", 0.25, 0.25, 0.25], ["Ga", "4a", 0, 0, 0], ["W", "4b", 0.5, 0.5, 0.5], ["F", "24e", 0.2705, 0, 0]], "relaxed_in": "r²SCAN+U (U = 3 eV on W)", "starting_structure": "a calculated one from the Alexandria database"}, "ground_state": {"method": "r²SCAN+U", "program": "dft", "energy_above_hull_meV_per_atom": 260}, "notes_on_the_results": {"notes": ["By their coarse meshes of k-points, the list's energies can be several meV off.", "The lowest orders that were compared lie within 1 meV per magnetic atom of each other, so in this method the crystal would order only below about 10 K, if at all, unless other pairs of spins couple more strongly.", "The lowest calculated mixture of competing phases rests on the fitted energy of W, with which that metal's compounds are usually off by 0.1 eV for each of its atoms, and seldom by over 0.3. Alloys and other metal-rich compounds of W are left out in r²SCAN+U, and one of them might lower the mixture.", "The magnetic order is undecided, since the lowest states are too close to rank with confidence. One of them has a net moment of 3.0 μB per formula unit, and the values are for another. Spins are opposed in half of the W–W pairs at 6.39 Å and in all at 9.03 Å. The spins form alternating (111) layers, 5.2 Å apart. With its spins parallel, the net moment is 3.00 μB per formula unit, which counts the spin outside the spheres too.", "This is the lowest state found from four collinear starts. The list's distances and energies, per W, are from rougher runs with fewer k-points, on the structure relaxed from parallel spins. With the full k-points, and relaxed only where that promised a gain, this state lies 0.3 meV per W below parallel spins. Relaxing this order promised next to no gain, so its structure is the one to which the parallel start relaxed. The gap depends on the order: in r²SCAN+U and on the same k-points, another state, with a net moment of 3.0 μB per formula unit, has a gap that is 0.10 eV narrower. In the list, the state at +3886 is a metal."]}}